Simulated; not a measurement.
{"formula": "Li2U3O7(PO4)2", "space_group": "I4_1/amd", "property": "refractive index and optical absorption", "method": {"name": "r²SCAN by independent particles, moved to HSE06's gap, without excitons, local fields, phonons or spin–orbit coupling", "program": "dft", "known_error": "In our tests on 54 crystals with direct gaps over 1.2 eV, it missed the refractive index measured below the gap by 3% on average, while Abbe numbers were about a quarter too high, and absorption near the edge was often only half the measured."}, "notes": ["The onsets share the error of HSE06's gap.", "Coordinates of k are in the reciprocal axes of the conventional cell.", "The remaining notes are on the crystal's structure and ground state.", "Where empty 5f levels set the gap, that in r²SCAN can be far narrower than a hybrid functional's, and we haven't tested it against measurement.", "With spin–orbit coupling a gap in r²SCAN is usually too narrow, so it needn't be nearer the real one than the gap without."], "caution": "Some of these results are doubtful; see the notes after them.", "values": {"refractive_index_at_long_wavelengths": 1.76, "electronic_permittivity": 3.11, "refractive_index_at_589_nm": 1.79, "refractive_index_at_589_nm_by_polarisation": {"across c": 1.75, "along c": 1.87}, "birefringence_at_long_wavelengths": 0.101, "birefringence_at_589_nm": 0.114, "abbe_number": 33, "onset_of_direct_absorption_at_1_per_μm_eV": 4.67, "onset_above_band_gap_eV": 0.2, "onset_of_direct_absorption_at_10_per_μm_eV": 4.78, "direct_absorption_at_589_nm_per_μm": 0, "efficiency_of_an_ideal_solar_cell_0.5_μm_thick_by_direct_absorption_percent": 0.0}, "structure": {"origin_choice": 2, "cell": {"a": 7.146, "c": 25.244}, "sites": [["Li", "8e", 0, 0.25, 0.0605], ["U", "4a", 0, 0.75, 0.125], ["U", "8e", 0, 0.25, 0.2913], ["P", "8e", 0, 0.25, 0.1634], ["O", "4b", 0, 0.25, 0.375], ["O", "8e", 0, 0.25, 0.8049], ["O", "16h", 0, 0.0016, 0.7116], ["O", "16h", 0, 0.0788, 0.1266], ["O", "16h", 0, 0.0823, 0.5481]], "relaxed_in": "r²SCAN", "starting_structure": "a measured one from the Crystallography Open Database"}, "ground_state": {"method": "r²SCAN", "program": "dft", "energy_above_hull_meV_per_atom": 0, "magnetic_order": "none"}, "notes_on_the_results": {"notes": ["Every transition is moved up by 1.85 eV, which makes the least direct gap 4.54 eV, as in HSE06. The band gap in HSE06 is 4.46 eV, and without phonons nothing is absorbed between the two.", "The transition across r²SCAN's least direct gap, at a point near k = (0.33, 0.33, 0), is forbidden or nearly so: its Kane energy 2|p|²/m is under 0.01 eV. No transition at that point up to 3.0 eV higher has a mean Kane energy of 1 eV.", "The polarisations' onsets lie close together: their spread, from where one reaches 1 per μm to where all do, is 0.05 eV.", "Up to 12 eV, the mean ε₂, smoothed by 0.1 eV, has peaks of 2.8 at 5.4 eV, 1.3 at 7.1 eV, 2.1 at 8.8 eV and 2.3 at 9.5 eV.", "Local fields, which are strong in a molecule or a molecular ion, would lower the index most along its bonds, and can halve the birefringence. With an empty 5f shell, the real absorption can begin far under HSE06's gap. UO₃'s begins about 1 eV under it (Wei et al., Chem. Sci. 16, 6744, 2025), and uranyl salts absorb from 2.5 eV (Skrodzki et al., Sci. Rep. 8, 11629, 2018), though our HSE06 gives UO₂F₂ a gap of 5.0 eV. If p, d or f levels of uranium form a band edge, spin–orbit coupling mixes them, which can brighten a weak or forbidden transition, though not one that parity forbids. r²SCAN misplaces the f levels of uranium, so the transitions from or to them are unreliable.", "Spin–orbit coupling, which is left out, narrows the least direct gap by 0.39 eV, and may move the onsets by as much.", "A uranyl group also absorbs light from about 2.5 eV (Skrodzki et al., 2018, Sci. Rep. 8, 11629), by an excitation within the group, which a band gap leaves out.", "The remaining notes are on the crystal's structure and ground state.", "The ground state's band edges weren't searched for again with spin–orbit coupling, so its gap with that may be too wide."]}, "run_times": {"this_property": ["HSE06 single point with band energies (44 atoms, 25 k-points, bands at 5 k-points): 4.7 min on 32 vCPUs (AMD EPYC).", "r²SCAN single point with independent-particle optics (44 atoms, 32 k-points, 355 bands, k·p interpolation between the k-points): 4.2 min on 4 vCPUs (AMD EPYC).", "r²SCAN single point with independent-particle optics (44 atoms, 32 k-points, 1 k-point for the optics, 142 empty bands): 1.9 min on 4 vCPUs (AMD EPYC).", "Together these used 2.9 vCPU-hours."]}}